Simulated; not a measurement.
{"formula": "Cs2Ag2MnCl6", "space_group": "C2/m", "property": "refractive index and optical absorption", "method": {"name": "r²SCAN+U+rVV10 by independent particles, moved to HSE06's gap, without excitons, local fields, phonons or spin–orbit coupling", "program": "dft", "known_error": "We have no test on magnets, and in our tests on 54 other crystals with direct gaps over 1.2 eV, it missed the refractive index measured below the gap by 3% on average."}, "notes": ["In a magnet one shift for all transitions is crude, and those within an ion's own shell, which colour many such crystals, are missing.", "The onsets share the error of HSE06's gap. We have no test on such magnets, and in our tests on 44 magnetic insulators of 3d metals HSE06 missed the measured gap by 0.7 eV on average.", "The remaining notes are on the crystal's structure and ground state.", "In our tests on five chlorides and bromides, the gap in r²SCAN with a U was up to 1.5 eV too narrow.", "r²SCAN+U+rVV10 can choose the wrong magnetic order, or give one to a crystal that really has none."], "structure": {"cell": {"a": 13.824, "b": 7.253, "c": 7.233, "beta": 120.36}, "sites": [["Cs", "4i", 0.2415, 0, 0.7042], ["Ag", "4i", 0.4141, 0, 0.2847], ["Mn", "2a", 0, 0, 0], ["Cl", "4i", 0.2146, 0, 0.167], ["Cl", "8j", 0.0318, 0.2404, 0.2762]], "relaxed_in": "r²SCAN+U+rVV10 (U = 1.7 eV on Mn)", "starting_structure": "a calculated one from the Alexandria database"}, "values": {"refractive_index_at_long_wavelengths": 1.8, "electronic_permittivity": 3.25, "refractive_index_at_589_nm": 1.84, "refractive_index_at_589_nm_by_polarisation": {"at 15° from c": 1.81, "along b": 1.84, "at 15° from a": 1.87}, "birefringence_at_long_wavelengths": 0.055, "birefringence_at_589_nm": 0.059, "abbe_number": 28, "onset_of_direct_absorption_at_1_per_μm_eV": 4.01, "onset_above_band_gap_eV": 0.45, "onset_of_direct_absorption_at_10_per_μm_eV": 4.48, "direct_absorption_at_589_nm_per_μm": 0, "efficiency_of_an_ideal_solar_cell_0.5_μm_thick_by_direct_absorption_percent": 0.1}, "ground_state": {"method": "r²SCAN+U+rVV10", "program": "dft", "energy_above_hull_meV_per_atom": 57, "magnetic_order": "antiferromagnetic"}, "notes_on_the_results": {"notes": ["Every transition is moved up by 0.84 eV, which makes the least direct gap 3.56 eV, as in HSE06. That is also its band gap.", "The transition across r²SCAN+U+rVV10's least direct gap is forbidden or nearly so: its Kane energy 2|p|²/m is under 0.01 eV. The first transition at that point whose mean Kane energy is 1 eV or more lies 0.42 eV higher.", "Direct absorption that is under 1 per μm, but can still matter in a thick piece, begins at the least direct gap of 3.56 eV.", "Some polarisation reaches 1 per μm at 3.97 eV, and at 4.31 eV all of them do, a spread of 0.34 eV. The first polarisation lies nearly perpendicular to the ac plane and the last at 13° from a, 87° apart.", "Up to 11 eV, the mean ε₂, smoothed by 0.1 eV, has peaks of 3.4 at 8.9 eV and 3.4 at 9.9 eV."]}, "run_times": {"this_property": ["HSE06 single point with band energies (22 atoms, 12 k-points, bands at 7 k-points, spin-polarised): 82 s on 32 vCPUs (Intel Xeon).", "r²SCAN+U+rVV10 single point with independent-particle optics (22 atoms, 64 k-points, 234 bands, k·p interpolation between the k-points, spin-polarised): 3.5 min on 16 vCPUs (Intel Xeon).", "r²SCAN+U+rVV10 single point with independent-particle optics (22 atoms, 64 k-points, 1 k-point for the optics, 57 empty bands, spin-polarised): 64 s on 16 vCPUs (Intel Xeon).", "Together these used 2.0 vCPU-hours."]}}